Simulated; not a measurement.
{"formula": "BP", "space_group": "F-43m", "property": "second-order optical susceptibility", "method": {"name": "r²SCAN perturbation theory to third order, for the electrons at low frequency with the ions held", "program": "The DFT code, with our own scripts for the figures over directions", "known_error": "In our tests on CdTe, ZnGeP₂, GaAs and ZnO, whose gaps in r²SCAN are under 1.5 eV, the largest entries were 1.2, 1.2, 1.35 and 3.2 times those measured with infrared light (ZnO's by Zu et al., arXiv:2304.14532), and a smaller entry was far rougher."}, "notes": ["The response has local fields but no excitons, and keeps r²SCAN's own gap, which is about 1.4 eV on its k-mesh, though a mesh can miss the band edges.", "d is half of χ⁽²⁾, in Voigt's notation with x, y and z along a, b and c. Symmetry, and Kleinman's at low frequency, gives the entries that aren't listed, and all change sign in the inverted crystal.", "A powder's d is Kurtz and Perry's root mean square over orientations, which ignores phase matching. The largest d is a size, without its sign.", "A direction in square brackets is a lattice vector's.", "The remaining notes are on the crystal's structure and ground state.", "The gap in r²SCAN is typically 20 to 30% too narrow, by our tests."], "structure": {"cell": {"a": 4.537}, "sites": [["B", "4a", 0, 0, 0], ["P", "4c", 0.25, 0.25, 0.25]], "relaxed_in": "r²SCAN", "starting_structure": "a measured one from the Crystallography Open Database"}, "values": {"powder_d_pm_per_V": 8.7, "largest_d_with_pump_and_harmonic_polarised_alike_pm_per_V": 11.9, "light_polarised_for_that_d": "along [111]", "d_pm_per_V": {"d14": -10.3}, "refractive_index": 2.957, "miller_ratio_pm_per_V": 0.019}, "measured": ["Measured: refractive index 3 (at 632.8 nm, 298 K, Brewster angle).", "Measured: refractive index 3."], "ground_state": {"method": "r²SCAN", "program": "dft", "energy_above_hull_meV_per_atom": 0, "magnetic_order": "none"}, "notes_on_the_results": {"notes": ["Miller's ratio is the powder's d over the cube of the mean linear susceptibility. The run bounds its own numerical error at 0.01 pm/V in an entry of d."]}, "run_times": {"this_property": ["r²SCAN DFPT Raman tensors and χ⁽²⁾ with their ground state (2 atoms, 5×5×5 k-mesh, 10×10×10 k-mesh for the field's response in a reduced basis): 22 s on 16 vCPUs (AMD EPYC)."]}}